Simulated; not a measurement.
{"subject": "Segregation of Mg in place of Al to the Σ3 (111)[1-10] symmetric tilt boundary of IrAl (CsCl type)", "series": ["Guests in place of Al at the Σ3 (111)[1-10] symmetric tilt boundary of IrAl (CsCl type), in which the guest changes", "Mg in place of Al at the grain boundaries of IrAl (CsCl type), in which the boundary changes"], "method": "Plane-wave PAW r²SCAN, at a cutoff of 570 eV, with no spin–orbit coupling, zero-point energy or entropy. The periodic cell has 128 sites and one guest for every 0.62 nm² of the boundary, 8.5 Å from its images. Its size is fixed, and its second boundary, whose atoms are held, is 14.5 Å away. The learned potential PET-MAD proposed forms at the boundary from 20 starts. r²SCAN relaxed 2 of those forms, mostly the likeliest to be lowest. The perfect crystal, in a cell of 128 sites, was searched likewise. Throughout, the perfect crystal included, the guest replaces one Al atom. It may prefer another sort of site, which isn't compared here. A guest beside a vacancy wasn't tried, and a large one may lie lower there. Relaxations ran to 0.015 eV/Å, looser than the program's default, on 6 k-points with a Gaussian smearing of 0.25 eV. Each energy is a single point on 32 k-points, at a smearing of 0.15 eV, with a search for lower electronic states, extrapolated to no smearing. In those the program solves a few k-points and interpolates to the rest, which isn't its default, and the search's trials take a coarser mesh. The other cells' meshes are about as dense. The other methods are such single points on r²SCAN's lowest structures, scaled to their own volume of IrAl: PBEsol (330 eV, lengths × 0.9984) and RPBE (330 eV, lengths × 1.0128). Neighbours are an element's atoms up to 1.25 times as far as its nearest. A segregation energy is a form's energy less that of the guest's lowest form in the perfect crystal, so a negative one means that the boundary binds it. Whether the guest would dissolve or precipitate isn't tested.", "known_errors": "In our tests on 6 cases in conducting compounds, twice the area moved the lowest segregation energy by 0.03 eV on average (3% of the mean size, and at most 0.05 eV), and the change in the work of separation by 0.02 eV on average (2% of the mean size, and at most 0.03 eV). Harder searches on other potentials found a form over 0.05 eV lower, in the bulk or at the boundary, in 1 of 20 random cases, and on the faces in 1 of 20. The wider cells were of NiAl, RuAl and TiN, the searches were in those, ZrN and TaN, and neither had a silicide or an antisite. Perfect IrAl is barely stable against vacancies, and in r²SCAN slightly unstable. ", "lab_check": "Too few measurements could be compared to pass or fail our segregation energies in conducting compounds. Against the only one, a loosely measured free energy in NiAl, r²SCAN bound the guest too strongly, by 438% of the measured size.", "clean_boundary": {"method": "r²SCAN", "crystal": "CsCl type", "sigma": 3, "disorientation_deg": 60.0, "energy_J_m2": 1.556, "excess_volume_A": 0.63, "work_of_separation_J_m2": 3.53, "roomiest_hole_radius_A": 2.11, "roomiest_hole_radius_in_the_bulk_A": 1.67, "repeat_in_coincidence_cells": 1, "found_by": "A search of 949 trials on interatomic potentials, ranked by the learned PET-MAD, varied the grains' slide, the boundary's number of atoms and its repeat, at the crystal's composition. r²SCAN relaxed the lowest candidates, and this is the lowest of those that ended soundly, or the simplest that ties with it."}, "in_the_perfect_crystal": [{"form": "in place of Al", "r²SCAN": {"site_without_the_guest": {"neighbours": "8 Ir at a mean 2.59 Å and 6 Al at a mean 2.99 Å", "Voronoi_volume_A3": 13.4}, "guest_to_neighbours_A": {"Ir": [2.63, 2.63, 2.63, 2.63, 2.64, 2.64, 2.64, 2.64], "Al": [2.97, 2.97, 2.97, 2.97, 2.97, 2.97]}, "guest_Voronoi_volume_A3": 13.8, "largest_move_of_the_host_A": 0.04, "guest_Bader_charge_e": 1.64}}], "at_the_boundary": [{"form": "in place of Al, on the plane (the roomiest site)", "such_places_per_nm2": 6.44, "r²SCAN": {"site_without_the_guest": {"neighbours": "8 Ir at a mean 2.81 Å and 6 Al at a mean 3.13 Å", "Voronoi_volume_A3": 17.4}, "guest_to_neighbours_A": {"Ir": [2.81, 2.81, 2.81, 2.81, 2.81, 2.81, 2.97, 2.97], "Al": [3.12, 3.12, 3.12, 3.12, 3.13, 3.13]}, "guest_Voronoi_volume_A3": 17.8, "largest_move_of_the_host_A": 0.06, "guest_Bader_charge_e": 1.64, "segregation_energy_eV": -0.08}}, {"form": "in place of Al, 2.0 Å from the plane (the tightest site)", "such_places_per_nm2": 12.88, "r²SCAN": {"site_without_the_guest": {"neighbours": "7 Ir at a mean 2.61 Å and 6 Al at a mean 3.09 Å", "Voronoi_volume_A3": 15.2}, "guest_to_neighbours_A": {"Ir": [2.61, 2.61, 2.61, 2.72, 2.72, 2.72, 2.84], "Al": [3.07, 3.07, 3.08, 3.11, 3.11, 3.11, 3.79]}, "guest_Voronoi_volume_A3": 16.2, "largest_move_of_the_host_A": 0.11, "guest_Bader_charge_e": 1.63, "segregation_energy_eV": 0.55}}], "lowest_form": {"segregation_energy_eV": {"r²SCAN": -0.08, "PBEsol": -0.11, "RPBE": -0.16}, "agreement": "The methods agree on the sign. In r²SCAN, PBEsol and RPBE the boundary binds the guest. They span 0.08 eV, or 50% of the largest."}, "cohesion": {"method": "The cell is parted at the weakest cut that was found for the clean boundary (others may be as weak) by 13 Å of vacuum, with a dipole correction, and relaxed. The change in the work of separation is the guest's energy on the faces less that in its lowest form at the boundary (Rice and Wang's measure), so a positive one strengthens it and a negative one embrittles it. This is ideal brittle parting, with no plasticity, and it matters only as far as the guest gathers there. r²SCAN relaxed 2 of the potential's forms on the faces.", "lab_check": "Too few measurements could be compared to pass or fail our changes to cohesion in conducting compounds. r²SCAN had the right sign for 0 of 2 guests that mechanical tests find to strengthen NiAl's boundaries, or for 2 of 2 with the guest left where the cut finds it. No other compound was checked.", "doubts": ["Some of these results are doubtful; see the notes after them."], "with_the_guest_in_its_lowest_form_on_or_just_under_either_face": {"form": "in place of Al, 0.3 Å beyond the outermost plane of a face that ends in Al", "r²SCAN": {"site_without_the_guest": {"neighbours": "4 Ir at a mean 2.59 Å and 3 Al at a mean 2.85 Å"}, "guest_to_neighbours_A": {"Ir": [2.75, 2.75, 2.75, 2.85], "Al": [2.99, 2.99, 2.99]}, "largest_move_of_the_host_A": 0.05, "guest_Bader_charge_e": 1.52, "change_in_work_function_eV": -0.36, "segregation_energy_eV": 0.13}, "change_in_work_of_separation_eV_per_guest": {"r²SCAN": 0.22, "PBEsol": 0.1, "RPBE": 0.18}, "at_this_coverage": {"r²SCAN": {"J_m2": 0.06, "percent_of_the_clean_work": 1.6}}, "agreement": "The methods agree on the sign. In r²SCAN, PBEsol and RPBE it raises the work of separation of the boundary. They span 0.12 eV, or 55% of the largest."}, "with_the_guest_left_where_that_cut_finds_it": "the same form", "notes_on_the_results": {"doubts": ["So its faces are metastable, and the value of a guest that disturbs them is unsure by up to about 0.3 eV."]}}, "structure": {"about": "The lowest form at the boundary, relaxed in r²SCAN, in Å, from the guest outwards. The boundary is normal to z.", "cell": [[8.467, 0.0, 0.0], [4.234, 7.333, 0.0], [0.0, 0.0, 28.918]], "atoms": "Mg 0.00 0.00 0.00; Ir 2.16 1.25 -1.29; Ir 2.16 1.25 1.29; Ir -2.16 1.25 1.29; Ir 0.00 -2.50 1.29; Ir 0.00 -2.50 -1.29; Ir -2.17 1.25 -1.29; Ir 0.00 0.00 -2.97; Ir 0.00 0.00 2.97; Al 2.11 -1.22 -1.96; Al 0.00 2.43 -1.96; Al 0.00 2.43 1.96; Al 2.11 -1.22 1.96; Al -2.11 -1.22 1.96; Al -2.11 -1.22 -1.96; Al -2.13 -3.66 0.00; Al -4.23 -0.01 0.00; Al 2.11 1.22 -3.79; Al 2.11 1.22 3.79; Al -2.12 1.22 3.79; Al -0.01 -2.45 -3.79; Al 0.00 -2.45 3.79; Al -2.12 1.22 -3.79; Ir -4.23 -2.44 1.29; Ir -4.24 -2.45 -1.29; Ir -4.24 -0.01 2.98; Ir -2.12 -3.67 2.98; Ir -2.13 -3.67 -2.98; Ir -4.24 -0.01 -2.98; Ir 2.11 -1.22 -4.67; Ir 0.00 2.44 -4.67; Ir 0.00 2.44 4.67; Ir 2.11 -1.22 4.67; Ir -2.12 -1.22 4.67; Ir -2.12 -1.22 -4.67; Al 4.23 2.44 -1.99; Al 4.23 2.44 1.99; Al -0.01 0.00 -5.49; Al 0.00 0.00 5.49; Al -4.24 -2.45 3.79; Al -4.24 -2.45 -3.79; Ir 4.23 2.44 -4.67; Ir 4.23 2.44 4.67; Ir 2.11 1.22 -6.38; Ir 2.11 1.22 6.38; Ir -0.01 -2.45 -6.38; Ir -2.12 1.22 -6.38; Ir -2.12 1.22 6.38; Ir 0.00 -2.45 6.38; Al 4.23 0.00 -5.50; Al 2.11 3.66 -5.50; Al 2.11 3.66 5.50; Al 4.23 0.00 5.50; Al -6.33 -3.66 0.00; Al 2.11 -1.23 -7.23; Al -0.01 2.44 -7.23; Al 0.00 2.44 7.23; Al 2.11 -1.22 7.23; Al -2.12 -1.22 7.23; Al -2.12 -1.23 -7.23; Ir -6.35 -3.67 2.98; Ir -6.35 -3.67 -2.98; Ir -4.24 -2.45 6.38; Ir -4.24 -2.45 -6.38; Ir -0.01 0.00 -8.09; Ir -0.01 0.00 8.09; Al 4.23 2.44 -7.23; Al 4.23 2.44 7.23; Ir 2.11 3.66 -8.09; Ir 4.23 0.00 -8.09; Ir 2.11 3.66 8.09; Ir 4.23 0.00 8.09; Al 6.35 3.66 -5.50; Al 6.35 3.66 5.50; Al 2.11 1.22 -8.97; Al 2.11 1.22 8.97; Al -2.12 1.22 -8.97; Al -0.01 -2.45 -8.97; Al -2.12 1.22 8.97; Al -0.01 -2.45 8.97; Ir -0.01 2.44 -9.80; Ir 2.11 -1.23 -9.80; Ir -0.01 2.44 9.80; Ir 2.11 -1.23 9.80; Ir -2.12 -1.23 -9.80; Ir -2.12 -1.23 9.80; Al -4.24 -2.45 8.97; Al -4.24 -2.45 -8.97; Al -0.01 0.00 -10.68; Al -0.01 0.00 10.68; Ir 6.34 3.66 -8.09; Ir 6.35 3.66 8.09; Ir 4.23 2.44 -9.80; Ir 4.23 2.44 9.80; Al 2.11 3.66 -10.68; Al 4.23 0.00 -10.68; Al 2.11 3.66 10.68; Al 4.23 0.00 10.68; Ir 2.11 1.22 -11.49; Ir 2.11 1.22 11.49; Ir -2.12 1.22 -11.49; Ir -0.01 -2.45 -11.49; Ir -0.01 -2.45 11.49; Ir -2.12 1.22 11.49; Ir -4.24 -2.45 -11.49; Ir -4.24 -2.45 11.49; Al -0.01 2.44 12.50; Al 2.11 -1.23 12.50; Al -0.01 2.44 -12.50; Al 2.11 -1.23 -12.50; Al -2.13 -1.23 12.50; Al -2.13 -1.23 -12.50; Al 6.34 3.66 -10.68; Al 6.34 3.66 10.68; Ir -0.01 -0.01 -13.17; Ir -0.01 -0.01 13.17; Al 4.23 2.44 12.50; Al 4.23 2.44 -12.50; Ir 2.11 3.66 -13.17; Ir 4.23 -0.01 -13.17; Ir 2.11 3.66 13.17; Ir 4.23 -0.01 13.17; Al 2.11 1.22 -14.46; Al -2.12 1.22 -14.46; Al -0.01 -2.45 -14.46; Ir 6.34 3.66 -13.17; Ir 6.34 3.66 13.17; Al -4.24 -2.45 -14.46"}, "run_times": ["relaxations with the learned potential PET-MAD, which propose the guest's sites, 3 runs (128 atoms): 46 to 73 s each on 16 vCPUs (AMD EPYC, Intel Xeon).", "r²SCAN relaxation, 6 runs (128 atoms): 139 to 337 s each on 8 vCPUs (AMD EPYC, Intel Xeon).", "r²SCAN single point, with a search for lower electronic states, in the DFT code, 2 runs (128 atoms): 34 to 38 s each on one H200.", "r²SCAN single point, with a search for lower electronic states, in the DFT code, 4 runs (128 atoms): 520 to 859 s each on 16 vCPUs (AMD EPYC, Intel Xeon).", "PBEsol stresses of the perfect crystal, for its lattice, in the DFT code (2 atoms): 8 s on 16 vCPUs (AMD EPYC).", "PBEsol single point, with a search for lower electronic states, in the DFT code, 3 runs (128 atoms): 65 to 340 s each on 16 vCPUs (AMD EPYC, Intel Xeon).", "PBEsol single point, with a search for lower electronic states, in the DFT code, 2 runs (128 atoms): 16 to 23 s each on one H200.", "RPBE stresses of the perfect crystal, for its lattice, in the DFT code (2 atoms): 8 s on 16 vCPUs (AMD EPYC).", "RPBE single point, with a search for lower electronic states, in the DFT code, 3 runs (128 atoms): 65 to 812 s each on 16 vCPUs (AMD EPYC, Intel Xeon).", "RPBE single point, with a search for lower electronic states, in the DFT code, 2 runs (128 atoms): 22 to 29 s each on one H200.", "PBEsol single point, with a search for lower electronic states, in the DFT code (128 atoms): 19 s on one H100.", "RPBE single point, with a search for lower electronic states, in the DFT code (128 atoms): 17 s on one H100.", "r²SCAN relaxation (128 atoms): 13 s on one H100.", "r²SCAN relaxation, 3 runs (128 atoms): 319 to 722 s each on 16 vCPUs (Intel Xeon).", "r²SCAN single point, with a search for lower electronic states, in the DFT code (128 atoms): 57 s on one H100."]}